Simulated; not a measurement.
{"formula": "Cu3As4O6F6", "space_group": "I23", "property": "orbital make-up of the electronic states", "method": {"name": "r²SCAN+U (U = 3 eV on Cu), with Löwdin's projections of the states", "program": "our DFT code", "known_error": "In our tests on eleven compounds of Cr to Ni, VASP's U, which acts on other orbitals than our DFT code's, gave the d states 1 to 9 points more of the valence edge, in one made the lowest empty state another band's, and moved the d states' centre up by up to 0.4 eV and the anion's p down by up to 0.6 in the five where those were compared, while another choice of orbitals often changes a share by 10 to 60% of itself."}, "notes": ["Our DFT code projects the states on free atoms' orbitals, made orthogonal by Löwdin's method, and our own script averages over energy, so counts and shares are approximate.", "A shell's centre is the mean energy of the middle 80% of its filled states, over all its element's atoms, and its marks are the means around their 10% and 90% points. Its count includes its share of the bonds, so a formally empty shell has one too.", "What a shell has below the lowest energy that is counted, as in the 2s bands of N, O and F, is left out, so its count can be short.", "Energies are from the valence-band top, and states are counted down to −12 eV, or −17 for As 4s. A shell may have gaps between its marks, so its centre is a mean and needn't be a level. Weight in a distant band can pull a mark far out, and the centre too.", "The U lowers the filled states of the shell that it acts on and raises the empty ones, so these figures depend on its size.", "The shares of the highest filled and the lowest empty state are means over any states that are degenerate with them. Those within 0.3 eV can differ, since a flatter band nearby can outweigh that state.", "The rest of the states lies in shells that aren't named, such as most elements' outer s, or in no orbital, as between the atoms. Most metals' empty p shells aren't projected on, so their neighbours' counts and shares take in part of that weight.", "The remaining notes are on the crystal's structure and ground state.", "In our tests on ten oxides and oxychlorides of divalent Cu, the gap in r²SCAN with a U missed measured ones by 0.4 eV on average, and was from 1.0 too narrow to 0.4 too wide.", "r²SCAN+U can choose the wrong magnetic order, or give one to a crystal that really has none.", "With a U, an order of the d orbitals can distort a crystal far more than it really does."], "caution": "The crystal's structure or ground state is in some doubt; see the notes after the results.", "values": {"filled_shells": {"Cu 3d": {"electrons_per_atom": 9.1, "centre_eV": -3.06, "lower_mark_eV": -5.3, "upper_mark_eV": -1.0}, "As 4s": {"electrons_per_atom": 1.4, "centre_eV": -7.36, "lower_mark_eV": -11.2, "upper_mark_eV": -1.2}, "As 4p": {"electrons_per_atom": 1.6, "centre_eV": -4.13, "lower_mark_eV": -7.4, "upper_mark_eV": -1.2}, "O 2p": {"electrons_per_atom": 5.0, "centre_eV": -4.04, "lower_mark_eV": -8.7, "upper_mark_eV": -1.4}, "F 2p": {"electrons_per_atom": 5.7, "centre_eV": -2.73, "lower_mark_eV": -5.0, "upper_mark_eV": -1.3}}, "shares_within_0.3_eV_of_the_valence_band_top_percent": {"Cu 3d": 51, "F 2p": 24, "O 2p": 21, "the rest": 4}, "shares_within_0.3_eV_of_the_conduction_band_bottom_percent": {"Cu 3d": 76, "F 2p": 13, "O 2p": 4, "As 4p": 2, "the rest": 6}, "shares_of_the_highest_filled_state_percent": {"Cu 3d": 48, "O 2p": 25, "F 2p": 24, "the rest": 3}, "shares_of_the_lowest_empty_state_percent": {"Cu 3d": 77, "F 2p": 13, "O 2p": 3, "As 4p": 2, "the rest": 6}}, "structure": {"cell": {"a": 8.007}, "sites": [["Cu", "6b", 0, 0.5, 0.5], ["As", "8c", 0.1462, 0.1462, 0.1462], ["O", "12d", 0.2382, 0, 0], ["F", "12e", 0.2664, 0.5, 0]], "relaxed_in": "r²SCAN+U (U = 3 eV on Cu)", "starting_structure": "a calculated one from the Alexandria database"}, "ground_state": {"method": "r²SCAN+U", "program": "our DFT code", "energy_above_hull_meV_per_atom": 30, "magnetic_order": "antiferromagnetic"}, "notes_on_the_results": {"notes": ["The remaining notes are on the crystal's structure and ground state.", "The crystal's relaxation began in space group I-43m with 19 atoms in the primitive cell, and didn't keep that symmetry.", "The electrons with a U may settle in several states, and this is the lowest that a search found in this cell."]}, "run_times": {"this_property": ["Our DFT code, r²SCAN+U single point with density of states (38 atoms, 3×3×3 k-mesh, 7×7×7 k-mesh for the density of states, spin-polarised): 64 s on 16 vCPUs (AMD EPYC)."]}}